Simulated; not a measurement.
{"material": "amorphous SiO₂/largely crystalline HfO₂ with an oxide layer of 50% C and 50% Sr", "family": "dipole layers between amorphous silica and largely crystalline hafnia", "design": {"dopant": "C", "codopant": "Sr", "share": 50}, "added_cations_1e14_per_cm2": {"C": 3.63, "Sr": 3.63}, "method": "Learned potentials made this structure. NEP89 quenched the two films, and PET-MAD relaxed them, and then, with every mass set to 25 u, melted the middle of the stack at 5000 K, held it at 3200 K for 4.5 ps, cooled it to 1400 K in 9 ps and then to 100 K, and relaxed it. r²SCAN at 500 eV (PAW, Γ point, dipole correction) then relaxed it for up to 12 steps, towards 0.12 eV/Å. Atoms tagged 0 stayed where the potentials put them, and those tagged 2 moved as one body. The undoped stacks' and crystalline oxides' values were calculated beforehand in the DFT code, with the same PAW files. A threshold shift is the vacuum step of a blank, which is the same stack with a layer of HfO₂, less this stack's. In trials with C alone, no chain of bonds joined the silica to the hafnia in 12 of 16 cells. The shift of such a cell is that of two separate faces with the oxide between them, and not of a bonded gate stack. About half of the carbon was free CO₂.", "check_against_measurements": "This method missed its check: for six elements, differences between mean shifts were 0.32 V off, where 0.25 was allowed and predicting no change gives 0.44. That supports a large change's direction, and not its size. The other quantities are unchecked. No measured shift was compared for C. Measured with Sr alone, in other stacks: the most negative of five caps of unknown dose (Kirsch et al., Applied Physics Letters, 2008), whose shifts were 0.25 to 0.6 V in size (Sivasubramani et al., VLSI Symposium 2007).", "limits": "There is no silicon channel, gate metal or fixed charge, and the layer was put at the interface by hand. The potentials have no explicit long-range electrostatics. PET-MAD's energies favour large dipoles more than r²SCAN's do, so it probably exaggerates differences between layers. The slab's free faces can set its gap. The melt's height is fixed by an assumed volume for each oxide, which the added thickness mostly repeats.", "note": "This is one small glass. Its step scatters from glass to glass by 0.6 to 1.2 V, depending on the layer, so only the mean of many is a prediction. A state's shares are as the DFT code divides it among the atoms, and another division would give other shares.", "zero_of_the_shifts": "The blank only adds HfO₂ to HfO₂, which should shift nothing, yet its vacuum step lies 0.26 ± 0.05 V from that of the stack with no layer, for an unknown cause. So the zero of these shifts is unsure by about that much, and those from the blank were mostly more negative than the measured ones.", "threshold_shift_of_all_cells_V": {"mean": -0.908, "standard_error": 0.102, "cells": 125, "mean_from_the_stack_with_no_layer": -0.639}, "r2SCAN": {"vacuum_step_hafnia_less_silica_eV": -0.335, "slab_gap_eV": 4.104, "highest_filled_state_shares": {"O": 0.96, "Si": 0.0, "Hf": 0.01, "Sr": 0.02, "C": 0.02}, "lowest_empty_state_shares": {"O": 0.68, "Si": 0.29, "Hf": 0.01, "Sr": 0.01, "C": 0.02}, "threshold_shift_V": -0.549, "largest_force_left_eV_per_angstrom": 0.489, "dopants": {"C": {"effective_coordination_number": 2.69, "oxygen_bond_angstrom": 1.253, "share_of_its_oxygens_on_Si": 0.0, "share_of_its_oxygens_on_Hf": 0.45}, "Sr": {"effective_coordination_number": 6.23, "oxygen_bond_angstrom": 2.558, "share_of_its_oxygens_on_Si": 0.04, "share_of_its_oxygens_on_Hf": 0.72}}, "Si_O_Si_bridges": 48, "oxygens_on_one_Si": 0, "O_O_bonds": 0}, "structure_from_the_learned_potentials": {"cell_angstrom": [10.5, 10.5, 30.0], "elements": "O Si O O O O Si O O O Si O O Si O O Si Si Si O O Si O O O Si Si O Si O O O Si O O Si Si O O Si O Si O Si O O O O Si Si O O Si O O Si O O Si O O O O O O O Si O O O Si O O O Hf O O O O O Hf O O Hf O O Hf O O O Hf O O O Hf O O O Hf O Hf O O O O O O O O O O O Hf O O Hf Hf Hf O O Hf O O Hf Hf Hf Hf Hf Hf Hf O O O Hf Hf Hf O O O O O O Hf O Sr C O Sr O O C Sr O O O O O O O O Sr C O C", "tags": "01001000101100110111010010110011010010011000100000010010000101110110111111221222111211221221211221211122211212222211212222212122211111112111121211111111111111111111", "positions_angstrom": [[7.891, 5.193, 6.503], [9.339, 1.796, 10.571], [6.822, 0.282, 8.233], [1.609, 0.13, 8.184], [1.866, 1.571, 10.473], [0.536, 1.276, 6.062], [8.693, 3.921, 7.167], [8.406, 7.182, 8.205], [3.497, 9.004, 12.146], [0.491, 7.145, 8.097], [8.811, 4.689, 10.276], [7.814, 1.71, 10.053], [2.058, 3.404, 5.553], [9.74, 7.282, 9.143], [9.683, 6.091, 10.292], [7.07, 8.937, 10.109], [4.563, 2.6, 8.442], [2.36, 7.986, 11.582], [3.266, 5.112, 11.648], [7.294, 5.017, 10.776], [5.439, 8.671, 7.936], [9.961, 9.348, 11.372], [3.94, 5.146, 5.415], [1.858, 6.798, 5.824], [3.034, 5.226, 10.042], [4.308, 0.776, 6.113], [6.022, 5.98, 11.128], [0.899, 8.703, 11.869], [6.03, 9.64, 9.087], [7.02, 7.79, 6.03], [6.014, 9.784, 12.368], [3.957, 1.113, 12.078], [7.302, 1.797, 8.499], [9.84, 8.734, 9.865], [4.41, 7.724, 5.669], [0.564, 7.515, 6.501], [7.093, 8.715, 11.722], [9.622, 7.086, 5.873], [4.414, 2.258, 5.364], [3.168, 2.235, 11.195], [9.82, 0.506, 11.48], [1.221, 1.483, 8.986], [6.127, 2.892, 8.54], [3.434, 6.524, 6.151], [4.869, 5.196, 11.981], [3.928, 3.719, 7.487], [5.436, 10.142, 5.756], [4.317, 1.161, 7.705], [8.194, 6.815, 6.624], [3.628, 3.622, 5.898], [8.135, 2.38, 7.215], [2.495, 6.458, 12.258], [0.884, 2.815, 6.483], [3.536, 6.479, 7.76], [10.136, 1.553, 9.194], [1.424, 10.497, 6.562], [8.848, 4.271, 8.728], [2.868, 0.084, 5.825], [5.616, 8.594, 6.32], [9.461, 3.379, 11.092], [0.703, 9.109, 6.243], [6.589, 7.207, 12.025], [2.792, 3.591, 12.049], [4.824, 10.161, 10.064], [10.112, 3.799, 6.394], [4.087, 2.666, 9.958], [3.65, 6.56, 9.341], [1.507, 2.741, 7.999], [5.227, 6.586, 9.828], [8.639, 8.86, 12.214], [4.559, 10.141, 11.679], [2.766, 7.779, 10.003], [4.866, 9.082, 19.017], [9.962, 8.73, 20.5], [10.108, 0.647, 23.106], [8.36, 10.031, 22.819], [10.145, 0.952, 20.9], [6.608, 9.709, 24.631], [8.359, 7.307, 22.627], [8.355, 2.057, 22.62], [10.126, 4.827, 19.111], [6.591, 0.882, 20.999], [8.705, 6.327, 18.769], [4.857, 8.561, 24.208], [1.298, 9.084, 18.815], [8.215, 1.141, 19.041], [1.356, 8.563, 24.212], [1.356, 4.784, 22.822], [2.742, 0.63, 15.122], [4.857, 10.032, 22.816], [8.356, 3.308, 24.206], [8.422, 3.66, 18.947], [8.358, 4.782, 22.819], [1.242, 6.346, 18.893], [8.388, 7.359, 20.472], [3.108, 2.016, 24.575], [3.112, 7.267, 24.584], [10.127, 6.15, 20.972], [6.607, 5.896, 23.11], [3.302, 3.505, 20.501], [10.209, 10.421, 19.138], [3.144, 0.907, 20.955], [4.855, 4.784, 22.82], [6.604, 7.268, 24.579], [6.606, 2.016, 24.573], [2.972, 6.172, 20.971], [1.425, 3.767, 18.941], [4.853, 7.308, 22.624], [6.8, 8.692, 20.501], [4.855, 2.058, 22.619], [10.103, 2.015, 24.578], [1.356, 10.033, 22.819], [3.106, 0.647, 23.104], [1.354, 7.31, 22.629], [4.254, 3.847, 17.836], [8.248, 2.449, 20.59], [8.358, 8.56, 24.21], [2.985, 5.145, 19.204], [3.106, 9.709, 24.632], [1.353, 2.06, 22.622], [4.856, 3.308, 24.205], [10.109, 9.707, 24.635], [10.104, 7.265, 24.588], [1.245, 7.645, 20.493], [10.106, 5.898, 23.113], [1.424, 2.43, 20.53], [1.355, 3.31, 24.208], [6.609, 0.645, 23.104], [3.106, 5.898, 23.112], [6.562, 10.228, 19.245], [7.063, 2.773, 16.486], [6.454, 3.426, 20.475], [4.629, 6.326, 18.97], [8.718, 2.432, 17.357], [4.919, 7.568, 20.477], [4.883, 2.262, 20.566], [6.606, 4.456, 24.633], [3.035, 8.668, 20.663], [6.625, 6.243, 20.944], [10.122, 3.472, 20.703], [2.046, 9.099, 15.805], [10.106, 4.456, 24.635], [3.11, 10.15, 19.254], [3.105, 4.456, 24.635], [0.495, 7.633, 16.81], [8.059, 9.29, 17.137], [4.968, 1.113, 18.9], [5.096, 1.502, 16.253], [6.966, 10.003, 17.06], [3.566, 3.506, 15.738], [0.163, 4.705, 14.567], [1.475, 2.28, 16.758], [8.682, 8.755, 16.227], [0.288, 3.582, 14.318], [1.483, 1.105, 19.032], [2.812, 5.254, 16.94], [3.197, 10.484, 17.158], [10.067, 3.908, 17.114], [10.026, 0.858, 17.261], [8.479, 9.164, 18.42], [6.537, 4.994, 18.464], [3.561, 4.232, 16.766], [0.047, 5.841, 14.778], [2.63, 10.194, 15.972]]}, "structure_after_r2SCAN": {"cell_angstrom": [10.5, 10.5, 30.0], "elements": "O Si O O O O Si O O O Si O O Si O O Si Si Si O O Si O O O Si Si O Si O O O Si O O Si Si O O Si O Si O Si O O O O Si Si O O Si O O Si O O Si O O O O O O O Si O O O Si O O O Hf O O O O O Hf O O Hf O O Hf O O O Hf O O O Hf O O O Hf O Hf O O O O O O O O O O O Hf O O Hf Hf Hf O O Hf O O Hf Hf Hf Hf Hf Hf Hf O O O Hf Hf Hf O O O O O O Hf O Sr C O Sr O O C Sr O O O O O O O O Sr C O C", "tags": "01001000101100110111010010110011010010011000100000010010000101110110111111221222111211221221211221211122211212222211212222212122211111112111121211111111111111111111", "positions_angstrom": [[7.891, 5.193, 6.503], [9.335, 1.791, 10.563], [6.822, 0.282, 8.233], [1.609, 0.13, 8.184], [1.87, 1.562, 10.469], [0.536, 1.276, 6.062], [8.693, 3.921, 7.167], [8.406, 7.182, 8.205], [3.496, 9.015, 12.142], [0.491, 7.145, 8.097], [8.814, 4.686, 10.272], [7.812, 1.715, 10.046], [2.058, 3.404, 5.553], [9.74, 7.282, 9.143], [9.691, 6.085, 10.286], [7.062, 8.941, 10.117], [4.563, 2.6, 8.442], [2.37, 7.981, 11.57], [3.273, 5.107, 11.658], [7.306, 5.02, 10.79], [5.439, 8.671, 7.936], [9.967, 9.346, 11.367], [3.94, 5.146, 5.415], [1.858, 6.798, 5.824], [3.047, 5.215, 10.049], [4.308, 0.776, 6.113], [6.032, 5.98, 11.133], [0.905, 8.68, 11.81], [6.03, 9.64, 9.087], [7.02, 7.79, 6.03], [6.016, 9.801, 12.344], [3.97, 1.116, 12.096], [7.302, 1.797, 8.499], [9.814, 8.733, 9.86], [4.41, 7.724, 5.669], [0.564, 7.515, 6.501], [7.098, 8.722, 11.738], [9.622, 7.086, 5.873], [4.414, 2.258, 5.364], [3.159, 2.232, 11.19], [9.807, 0.495, 11.453], [1.221, 1.483, 8.986], [6.127, 2.892, 8.54], [3.434, 6.524, 6.151], [4.875, 5.205, 11.987], [3.928, 3.719, 7.487], [5.436, 10.142, 5.756], [4.317, 1.161, 7.705], [8.194, 6.815, 6.624], [3.628, 3.622, 5.898], [8.135, 2.38, 7.215], [2.498, 6.458, 12.252], [0.884, 2.815, 6.483], [3.536, 6.479, 7.76], [10.136, 1.562, 9.185], [1.424, 10.497, 6.562], [8.848, 4.271, 8.728], [2.868, 0.084, 5.825], [5.616, 8.594, 6.32], [9.455, 3.372, 11.071], [0.703, 9.109, 6.243], [6.587, 7.213, 12.029], [2.816, 3.579, 12.045], [4.812, 10.165, 10.052], [10.112, 3.799, 6.394], [4.087, 2.646, 9.956], [3.668, 6.543, 9.341], [1.507, 2.741, 7.999], [5.245, 6.562, 9.818], [8.651, 8.849, 12.22], [4.569, 10.132, 11.661], [2.804, 7.771, 10.002], [3.703, 9.681, 17.95], [8.784, 9.323, 19.383], [8.95, 1.26, 22.024], [7.203, 10.644, 21.737], [8.984, 1.553, 19.82], [5.451, 10.322, 23.549], [7.202, 7.92, 21.545], [7.198, 2.671, 21.538], [8.986, 5.396, 18.007], [5.42, 1.492, 19.909], [7.591, 6.927, 17.672], [3.7, 9.175, 23.126], [0.138, 9.687, 17.745], [7.067, 1.704, 17.946], [0.199, 9.176, 23.13], [0.199, 5.398, 21.74], [1.5, 1.146, 14.006], [3.7, 10.645, 21.734], [7.199, 3.922, 23.124], [7.265, 4.229, 17.82], [7.201, 5.396, 21.737], [0.102, 6.942, 17.799], [7.249, 7.932, 19.408], [1.951, 2.629, 23.493], [1.955, 7.88, 23.502], [8.983, 6.744, 19.89], [5.45, 6.509, 22.028], [2.119, 4.122, 19.499], [9.055, 11.03, 18.052], [1.993, 1.518, 19.874], [3.698, 5.397, 21.738], [5.447, 7.881, 23.497], [5.449, 2.63, 23.491], [1.812, 6.798, 19.904], [0.284, 4.355, 17.88], [3.696, 7.922, 21.542], [5.689, 9.299, 19.35], [3.698, 2.671, 21.537], [8.946, 2.628, 23.496], [0.199, 10.646, 21.737], [1.95, 1.26, 22.022], [0.197, 7.924, 21.547], [3.227, 4.411, 16.995], [7.085, 3.036, 19.499], [7.201, 9.174, 23.128], [1.839, 5.743, 18.17], [1.949, 10.322, 23.55], [0.196, 2.673, 21.54], [3.698, 3.922, 23.123], [8.952, 10.321, 23.553], [8.947, 7.879, 23.506], [0.092, 8.244, 19.408], [8.949, 6.512, 22.031], [0.262, 3.022, 19.462], [0.198, 3.924, 23.126], [5.452, 1.258, 22.022], [1.949, 6.512, 22.03], [5.379, 10.852, 18.157], [5.964, 3.188, 15.284], [5.301, 4.023, 19.39], [3.462, 6.949, 17.902], [7.587, 2.998, 16.244], [3.765, 8.182, 19.392], [3.707, 2.889, 19.471], [5.449, 5.07, 23.551], [1.874, 9.283, 19.583], [5.474, 6.851, 19.843], [8.948, 4.068, 19.606], [0.733, 9.672, 14.771], [8.949, 5.069, 23.553], [1.95, 10.746, 18.169], [1.948, 5.07, 23.553], [-0.918, 8.36, 15.871], [6.859, 9.846, 15.959], [3.785, 1.685, 17.817], [4.085, 1.816, 15.033], [5.745, 10.542, 15.991], [2.694, 3.873, 14.881], [-0.223, 5.544, 13.739], [0.392, 2.853, 15.711], [7.346, 9.288, 14.973], [0.152, 4.472, 13.542], [0.329, 1.699, 17.957], [1.776, 5.648, 15.905], [2.022, 11.033, 16.038], [8.942, 4.486, 15.997], [8.909, 1.449, 16.163], [7.444, 9.735, 17.158], [5.409, 5.639, 17.451], [2.591, 4.659, 15.86], [-0.605, 6.631, 13.861], [1.388, 10.74, 14.887]]}, "run_times": ["melt and quench of 2 cells with the learned potential PET-MAD, 64 runs (164 atoms): 3,120 to 6,365 s each on 4 vCPUs (AMD EPYC, Intel Xeon).", "r²SCAN relaxation, 126 runs (164 atoms): 110 to 1,113 s each on 16 vCPUs (AMD EPYC, Intel Xeon).", "HSE06 single point, 4 runs (164 atoms): 417 to 576 s each on 16 vCPUs (AMD EPYC)."]}